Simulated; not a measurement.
{"formula": "ScNiIn5", "space_group": "P4/mmm", "property": "Bader charges", "method": {"name": "r²SCAN, with Bader's analysis of the density", "program": "our DFT code", "known_error": "In our tests on over 100 crystals, our DFT code's and VASP's mean charges of an element differed by 0.01 e in the median, and by about 0.3 e at most, in perchlorates, where our DFT code's match a calculation with all the electrons."}, "notes": ["Sites are numbered by element in the order of the structure's list, and are given only where an element's atoms differ by 0.05 e or more.", "A Bader charge is not an oxidation state: in a salt it's usually smaller, and in an alloy it also counts how the atoms share the space.", "Our own script averages the atoms' charges, and gives any maximum of the density on a bond between two like atoms of a non-metal or metalloid to those atoms.", "Electrons between the atoms, as in an electride, count as an atom's unless the density has a maximum there."], "values": {"mean_charges_e": {"Sc": 1.39, "Ni": -0.5, "In": -0.18}, "charges_of_unlike_sites_e": {"In1": -0.45, "In2": -0.11}, "mean_basin_volumes_Å3": {"Sc": 13.0, "Ni": 15.7, "In": 24.0}}, "structure": {"cell": {"a": 4.52, "c": 7.271}, "sites": [["Sc", "1a", 0, 0, 0], ["Ni", "1b", 0, 0, 0.5], ["In", "1c", 0.5, 0.5, 0], ["In", "4i", 0, 0.5, 0.2986]], "relaxed_in": "r²SCAN", "starting_structure": "a calculated one from the Alexandria database"}, "ground_state": {"method": "r²SCAN", "program": "our DFT code", "energy_above_hull_meV_per_atom": 14, "magnetic_order": "none"}, "run_times": {"this_property": ["Our DFT code, r²SCAN single point with Bader charges (7 atoms, 576 k-points): 25 s on 4 vCPUs (Intel Xeon)."]}}